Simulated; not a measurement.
{"fragment": "HfCp2(NH)Cl2", "formula": "HfC10H11NCl2", "abbreviations": {"Cp": "cyclopentadienyl, C5H5"}, "face": "HfN(100)", "about": "Part of a network of reactions for the thermal atomic layer deposition of HfN on itself. The slab was cut from the crystal at rev-vdW-DF2's lattice (a = 4.529 Å), and is 6.9 Å thick, with its lowest 50% of atoms held and Hf and N outermost. In rev-vdW-DF2 it had the lowest surface energy of 6 endings with the film's own formula, of 6 low-index faces that aren't polar, each in its smallest cell. In rev-vdW-DF2's tests of this slab with Cl, CO and an adatom, a finer k-mesh than the energies' moved an energy of adsorption by up to 0.02 eV (1.1%), a wider cell (where the site was the same) by 0.01 eV (0.6%), and more held layers by 0.07 eV (3.0%), where the percentages are of those energies' mean size. Its low work function can bring the program's warning of density in the vacuum, but 7.5 Å more vacuum moved the energies of NH₃, NH₂ and Br by at most 0.001 eV (0.1% of their binding). Vibrations are taken on a rigid slab, so by the reduced mass the stretch of a bond to one of its N, other than H's, can be a quarter or more too low.", "method": "Plane-wave PAW DFT. rev-vdW-DF2 made the structures and vibrations, from starts that learned potentials proposed, and r²SCAN+rVV10, optB88-vdW and RPBE are single points on those structures. optB88-vdW is close kin to rev-vdW-DF2, so their agreement shows little, and RPBE has no dispersion, so it binds large fragments too weakly. A star marks what is adsorbed. Each fragment is alone in its cell on a clean face, where a film that grows is crowded and rough. Energies are electronic, with no zero-point energy unless they say so. The slab is Hf60N60, with its lowest 60 atoms held, in a cell of 1.54 nm² by 27.5 Å, with a dipole correction. Its k-mesh is 2×2 shifted for structures and 3×3 shifted for energies, which are extrapolated from a Gaussian smearing of 0.2 eV. Each energy had a search for lower electronic states. rev-vdW-DF2's also tested for a magnet, and the other methods have spin only where it found one. Free molecules and solids were relaxed in rev-vdW-DF2 too, in cells and meshes of their own, and each method has one cutoff for them and the slab. Atoms count as bonded within 1.22 times the sum of their covalent radii plus 0.1 Å, and hollows of different stacking aren't told apart. Wavenumbers are with the slab held still, so by the reduced mass the stretch of a bond to one of its atoms is too low, by up to about half where that atom is much the lighter.", "search": "The learned potential PET-MAD relaxed 112 starts, which were made by docking it at random sites. It then tried 96 changes to the lowest. Another learned potential relaxed 144 more starts. DFT relaxed 2 of the proposed structures.", "known_errors": ["Against 9 binding energies of H, O and small molecules on Ru, Rh and Ir, derived from measurements, the mean absolute error was 0.33 eV (29% of the mean size) in rev-vdW-DF2, 0.49 (43%) in r²SCAN+rVV10, 0.33 (29%) in optB88-vdW and 0.29 (25%) in RPBE. In rev-vdW-DF2, all of them were too strong. RPBE's error is mostly that of NH₃ and two alkanes, which it binds too weakly or not at all. In rev-vdW-DF2, 7 differences between them of over 0.2 eV (0.61 on average) were 25% off, and 100% had the right sign. So rev-vdW-DF2 missed our pass mark (0.2 eV and 25%, with differences under 50% off and 85% right in sign). Trends between faces are barely tested. No measured case had a halogen, a precursor or a large ligand, or was on Mo or a compound.", "In all 26 whole reactions that were checked against tabulated enthalpies (of metal halides, carbonyls and RuO₄), all four methods put the way from the gaseous precursor to the film too far uphill, by a mean 1.6 to 1.9 eV a molecule (47% to 57% of the mean size). Their spread doesn't show this error, and how it's shared among the steps is unknown.", "A random 75 early fragments were searched again, about three times as hard and from another seed. In rev-vdW-DF2 that found a state over 0.1 eV lower (3% of a mean formation energy) in 6 of them, by at most 0.8 eV. The larger ones among them had had about 50 to 65 starts on PET-MAD, where later ones have 112."], "first_starts_that_became_something_else_on_PET-MAD": {"HfCp2(NH)Cl* + Cl*": 72, "Hf(cyclo[CH(NH)CHCHCHCH])CpCl2*": 11, "Hf(cyclo[CH(NH)CHCHCHCH])CpCl* + Cl*": 10, "HfCp(NH)Cl2* + (Cp)*": 7, "others": 5}, "formation_energy_eV": {"reaction": "Hf(solid) + 10 CH4(g) + 2 HCl(g) + NH3(g) → HfCp2(NH)Cl2* + 17 H2(g)", "r²SCAN+rVV10": 3.85, "optB88-vdW": 2.79, "RPBE": 7.24, "signs": "agree"}, "in_rev-vdW-DF2": {"bonded": "Hf to 1 Hf; C to 1 Hf (×2); Cl to 1 Hf (×2); N to 1 Hf", "bonds_to_the_slab_Å": {"Hf1–Hf(s)": [3.66], "C2–Hf(s)": [2.85], "C10–Hf(s)": [2.77], "Cl22–Hf(s)": [2.57], "Cl23–Hf(s)": [2.74], "N24–Hf(s)": [2.17]}, "own_bonds_Å": {"Hf1–C4": 2.53, "C2–C4": 1.44, "C4–C6": 1.44, "C6–C8": 1.39, "C2–C10": 1.41, "C8–C10": 1.42, "Hf1–C12": 2.5, "Hf1–C14": 2.5, "C12–C14": 1.42, "Hf1–C16": 2.54, "C14–C16": 1.42, "Hf1–C18": 2.57, "C16–C18": 1.42, "Hf1–C20": 2.55, "C12–C20": 1.42, "C18–C20": 1.41, "Hf1–Cl22": 2.58, "Hf1–Cl23": 2.63, "Hf1–N24": 1.96}, "bader_charge_e": -1.47, "bader_charges_e": {"Hf1": 2.19, "C2": -0.17, "C4": -0.27, "C6": -0.05, "C8": -0.06, "C10": -0.15, "C12": -0.15, "C14": -0.15, "C16": -0.15, "C18": -0.15, "C20": -0.12, "Cl22": -0.71, "Cl23": -0.74, "N24": -1.41}, "work_function_eV": {"clean": 2.87, "with_it": 2.94}, "d_band_centre_of_the_bonded_atoms_when_clean_eV": 1.44, "largest_move_of_a_slab_atom_Å": 0.26, "wavenumbers_cm-1": "37 39 51 67 71 86 95 104 117 137 150 166 178 185 193 202 220 233 243 255 279 290 406 427 591 599 607 611 642 681 700 704 729 788 792 801 817 822 836 837 856 895 902 908 977 987 1010 1020 1024 1059 1061 1074 1120 1132 1209 1255 1312 1358 1367 1371 1405 1431 1432 1439 2962 3020 3050 3106 3133 3136 3148 3153 3158 3168 3385", "poses_and_their_eV_above_it_on_the_structures_mesh": [["Hf to 1 Hf; C to 1 Hf (×2); Cl to 1 Hf (×2); N to 1 Hf", 0.0], ["Hf to 1 Hf; C to 1 Hf; Cl to 1 Hf (×2); N to 1 Hf", 0.06]], "structure_Å": "Hf1 0.00 0.00 3.40; C2 2.10 2.72 2.64; H3 3.07 2.33 2.31; C4 1.33 2.12 3.71; H5 1.84 1.42 4.38; C6 0.40 3.12 4.14; H7 -0.34 3.02 4.93; C8 0.56 4.26 3.37; H9 -0.03 5.18 3.44; C10 1.63 4.04 2.47; H11 2.20 4.84 1.97; C12 -1.75 -0.72 5.04; H13 -2.69 -1.05 4.62; C14 -1.40 0.61 5.38; H15 -2.04 1.49 5.28; C16 -0.06 0.60 5.87; H17 0.50 1.46 6.22; C18 0.41 -0.74 5.83; H19 1.41 -1.07 6.11; C20 -0.63 -1.55 5.33; H21 -0.57 -2.62 5.16; Cl22 -0.61 -2.33 2.47; Cl23 2.37 -0.87 2.68; N24 -1.32 0.92 2.28; H25 -2.16 1.41 2.61; Hf(s) -1.25 1.04 0.12; Hf(s) 1.86 1.86 -0.07; Hf(s) 1.08 4.92 -0.11; Hf(s) -0.48 -2.09 -0.08; Hf(s) 2.63 -1.27 -0.02"}, "run_times": ["a search for a fragment's poses with the learned potential PET-MAD (145 atoms): 1,604 s on 16 vCPUs (Intel Xeon).", "relaxations with a learned potential, and not DFT (145 atoms): 62 s on one shared H100.", "rev-vdW-DF2 relaxation of a slab, 3 runs (120 to 145 atoms): 125 to 1,457 s each on 16 vCPUs (AMD EPYC, Intel Xeon).", "a run of the DFT code that needed more memory, 3 runs (120 to 145 atoms): 302 to 796 s each on 16 vCPUs (AMD EPYC, Intel Xeon).", "rev-vdW-DF2 single point on a slab, with a search for lower electronic states, 3 runs (120 to 145 atoms): 652 to 1,102 s each on 32 vCPUs (AMD EPYC, Intel Xeon).", "r²SCAN+rVV10 single point on a slab, with a search for lower electronic states, 2 runs (120 to 145 atoms): 716 to 994 s each on 16 vCPUs (AMD EPYC, Intel Xeon).", "optB88-vdW single point on a slab, with a search for lower electronic states, 2 runs (120 to 145 atoms): 252 to 323 s each on 16 vCPUs (AMD EPYC, Intel Xeon).", "RPBE single point on a slab, with a search for lower electronic states, 2 runs (120 to 145 atoms): 226 to 561 s each on 16 vCPUs (Intel Xeon).", "rev-vdW-DF2 single point on a slab, with a search for lower electronic states (120 atoms): 122 s on 16 vCPUs (AMD EPYC).", "rev-vdW-DF2 force constants of an adsorbate by finite differences in the DFT code, 5 runs (145 atoms): 1,748 to 2,918 s each on 16 vCPUs (AMD EPYC, Intel Xeon)."]}